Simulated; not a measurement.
{"formula": "Mg4Ag5Au", "space_group": "C2/m", "property": "Bader charges", "method": {"name": "r²SCAN, with Bader's analysis of the density", "program": "our DFT code", "known_error": "In our tests on over 100 crystals, our DFT code's and VASP's mean charges of an element differed by 0.01 e in the median, and by about 0.3 e at most, in perchlorates, where our DFT code's match a calculation with all the electrons."}, "notes": ["Sites are numbered by element in the order of the structure's list, and are given only where an element's atoms differ by 0.05 e or more.", "A Bader charge is not an oxidation state: in a salt it's usually smaller, and in an alloy it also counts how the atoms share the space.", "Our own script averages the atoms' charges, and gives any maximum of the density on a bond between two like atoms of a non-metal or metalloid to those atoms.", "Electrons between the atoms, as in an electride, count as an atom's unless the density has a maximum there.", "The values leave out spin–orbit coupling."], "values": {"mean_charges_e": {"Mg": 1.57, "Ag": -0.92, "Au": -1.68}, "charges_of_unlike_sites_e": {"Ag1": -0.2, "Ag2": -1.2, "Ag3": -1.0}, "mean_basin_volumes_Å3": {"Mg": 6.1, "Ag": 24.6, "Au": 29.7}}, "structure": {"cell": {"a": 14.02, "b": 4.606, "c": 5.719, "beta": 106.37}, "sites": [["Mg", "4i", 0.1947, 0, 0.7962], ["Mg", "4i", 0.405, 0, 0.6095], ["Ag", "2a", 0, 0, 0], ["Ag", "4i", 0.2046, 0, 0.3027], ["Ag", "4i", 0.3951, 0, 0.094], ["Au", "2c", 0, 0, 0.5]], "relaxed_in": "r²SCAN", "starting_structure": "a calculated one from the Alexandria database"}, "ground_state": {"method": "r²SCAN", "program": "our DFT code", "energy_above_hull_meV_per_atom": 31, "magnetic_order": "none"}, "run_times": {"this_property": ["Our DFT code, r²SCAN single point with Bader charges (10 atoms, 576 k-points): 18 s on 16 vCPUs (AMD EPYC)."]}}